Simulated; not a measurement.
{"formula": "Ga2AsP", "space_group": "R3m", "property": "surface energy and band edges", "of": {"face": "(0 1 -1 5)", "terminations": ["Ga, with As at 0.29 Å beneath it as cut", "P, with Ga at 0.35 Å beneath it as cut"]}, "method": {"name": "r²SCAN on a slab", "program": "dft"}, "notes": ["The cut breaks 5.9 Ga–As (2.42 to 2.45 Å) and 3.0 Ga–P (2.39 Å) bonds per nm², for the two new faces together.", "The slab's two sides differ, so its energy and stress are their means, and any pair of numbers is in the order of the terminations.", "The slab is bare and stoichiometric. A learned potential (PET-OMat) chose its cut.", "The remaining notes are on the crystal's structure and ground state.", "The gap in r²SCAN is typically 20 to 30% too narrow, by our tests."], "caution": "Some of these results are doubtful; see the notes after them.", "structure": {"cell": {"a": 3.93, "c": 19.261}, "sites": [["Ga", "3a", 0, 0, 0], ["Ga", "3a", 0, 0, 0.4952], ["As", "3a", 0, 0, 0.6224], ["P", "3a", 0, 0, 0.1226]], "relaxed_in": "r²SCAN", "starting_structure": "a calculated one from the Materials Project", "slab": {"atoms": 32, "thickness_A": 20.4, "surface_cell": {"a": 3.93, "b": 8.79, "gamma": 77.1}}}, "values": {"mean_surface_energy_J_per_m2": null, "ionisation_energy_eV": null, "electron_affinity_eV": null}, "ground_state": {"method": "r²SCAN", "program": "dft", "energy_above_hull_meV_per_atom": 10, "magnetic_order": "none"}, "notes_on_the_results": {"notes": ["As cut, the slab has an electric field inside, from a polar cut or from charge that passes between its sides, and it wasn't relaxed. Another termination of this face needn't have one. Such a field tilts a slab's levels, and makes its energy depend on its thickness. So its figures are unreliable, and none is given as a value.", "The remaining notes are on the crystal's structure and ground state.", "Another structure of this formula, one from Alexandria in space group I-42d, lies 6 meV per atom below the crystal."], "on_the_method": {"known_error": "None applies, since it gives no value."}}, "run_times": {"this_property": ["The learned potential PET-OMat, first guess at the structure, which DFT may not use (4 atoms): 6 s on 4 vCPUs (Intel Xeon).", "The learned potential PET-OMat, screening and relaxations of candidate slabs, 4 runs (at most 128 atoms): from 30 s (1 face) to 2.4 min (12 faces) on 16 vCPUs (AMD EPYC), summing to 4.8 min.", "r²SCAN relaxation in a fixed cell, 4 runs (cell with vacuum): from 22 s (28 atoms, 10 k-points, 4 steps) to 38 s (40 atoms, 10 k-points, 5 steps) on 16 vCPUs (AMD EPYC), summing to 2.0 min.", "r²SCAN single point, 9 runs: from 10 s (4 atoms, 180 k-points) to 70 s (28 atoms, 12 k-points, cell with vacuum) on 4 vCPUs, summing to 4.9 min.", "r²SCAN single point, 12 runs: from 24 s (32 atoms, 18 k-points, cell with vacuum) to 2.9 min (32 atoms, 98 k-points, cell with vacuum) on 16 vCPUs (AMD EPYC), summing to 13 min.", "r²SCAN single point with band energies, 2 runs (40 atoms, cell with vacuum): 62 s (12 k-points, bands at 21 k-points) and 63 s (9 k-points, bands at 20 k-points) on 16 vCPUs (AMD EPYC).", "r²SCAN single point with band energies, 2 runs (4 atoms, bands at 1 k-point): 6 s (108 k-points) and 7 s (196 k-points) on 4 vCPUs (AMD EPYC).", "HSE06 single point with band energies (4 atoms, 196 k-points, bands at 1 k-point): 13 s on 16 vCPUs (AMD EPYC).", "HSE06 single point, 2 runs (28 atoms, cell with vacuum): 5.3 min (4 k-points) and 6.3 min (8 k-points) on 16 vCPUs (AMD EPYC).", "Together these used 9.3 vCPU-hours.", "These runs were for 6 cuts of its faces together."]}}